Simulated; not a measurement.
{"formula": "CuVO3F", "space_group": "P-1", "property": "relaxed structure and formation energy", "method": {"name": "r²SCAN", "program": "dft", "known_error": "On oxides and halides in our tests, it missed measured formation enthalpies by 0.07 eV per atom and volumes by 1% on average. Its competing phases and elements may have used any of our builds. Put on one zero, their energies agreed within 0.13 meV per atom in nine of ten, but about one magnetic run in fifty ended in another state."}, "notes": ["A learned potential took the relaxation's first steps, and DFT finished it. No distortion of lower symmetry was looked for, except any that an order of spins or orbitals brings, so the crystal may be unstable against one.", "The hull is built from a list of measured and predicted phases of these elements, in the same method. Most of those were relaxed by a learned potential and then loosely by DFT, which in a few left the potential's cell as it was.", "In our tests the cohesive energies of 22 transition metals missed by 0.4 eV per atom on average, and a compound carries its elements' errors in proportion.", "A label such as O1 counts that element's sites, in the structure's order.", "The formation energy is relative to fcc Cu, bcc V, O₂ molecules and F₂ molecules.", "Our list of phases has no other structure of this formula, so none was compared.", "r²SCAN can choose the wrong magnetic order, or give one to a crystal that really has none."], "caution": "Some of these results are doubtful; see the notes after them.", "structure": {"cell": {"a": 3.514, "b": 6.377, "c": 6.368, "alpha": 67.47, "beta": 87.75, "gamma": 83.04}, "sites": [["Cu", "2i", 0.2161, 0.3448, 0.2054], ["V", "2i", 0.2419, 0.1676, 0.7871], ["O", "2i", 0.1869, 0.3941, 0.887], ["O", "2i", 0.2224, 0.3075, 0.513], ["O", "2i", 0.2527, 0.9157, 0.1448], ["F", "2i", 0.312, 0.8576, 0.7415]], "relaxed_in": "r²SCAN", "before_relaxation": {"source": "a calculated one from the Open Quantum Materials Database", "space_group": "P-1", "cell": {"a": 3.553, "b": 6.274, "c": 6.358, "alpha": 66.89, "beta": 87.64, "gamma": 83.79}, "sites": [["Cu", "2i", 0.218, 0.3476, 0.2027], ["V", "2i", 0.242, 0.164, 0.7884], ["O", "2i", 0.1975, 0.399, 0.8847], ["O", "2i", 0.2266, 0.3133, 0.509], ["O", "2i", 0.2508, 0.9166, 0.1435], ["F", "2i", 0.3078, 0.8558, 0.7402]]}}, "values": {"formation_energy_eV_per_atom": -2.059, "energy_above_hull_meV_per_atom": 0, "cohesive_energy_eV_per_atom": 5.05, "band_gap_eV": 1.43, "gap_is_direct": false, "least_direct_gap_eV": 1.47, "density_g_per_cm3": 4.61, "volume_Å3_per_atom": 10.9, "magnetic_order": "antiferromagnetic", "kind_of_order_is_decided_in_this_method": true, "net_moment_μB_per_formula_unit": 0.0, "dimensions_of_bonding": 3, "is_polar": false, "nearest_neighbours_Å": {"V–O": 1.63, "Cu–O": 1.88, "Cu–F": 1.93}, "neighbours": {"Cu": "3 O (1 at 1.88, 1 at 1.93 and 1 at 1.97 Å) and 2 F at 1.93 and 2.33 Å [distorted CuO₃F₂ square pyramid]", "V": "5 O (4 at 1.63 to 1.86 and 1 at 2.23 Å) and 1 F at 2.09 Å [VO₅F octahedron, uneven bonds, angles 73 to 105°]", "O1": "1 V at 1.78 Å and 2 Cu at 1.93 and 1.97 Å", "O2": "1 V at 1.63 Å and 1 Cu at 1.88 Å (V–O–Cu 156°)", "O3": "3 V (1 at 1.81, 1 at 1.86 and 1 at 2.23 Å, the nearest two 146° apart)", "F": "2 Cu at 1.93 and 2.33 Å and 1 V at 2.09 Å"}, "shortest_distances_of_other_pairs_Å": {"Cu–Cu": 2.95, "V–V": 3.2, "Cu–V": 3.26}, "lowest_mixture_of_other_formulas": [{"formula": "CuV2O6", "space_group": "P-1", "share_of_atoms": 0.75, "formation_energy_eV_per_atom": -2.122, "structure_is_from": "the Materials Project"}, {"formula": "CuF2", "space_group": "P2_1/c", "share_of_atoms": 0.25, "formation_energy_eV_per_atom": -1.833, "structure_is_from": "the Materials Project"}], "energy_above_that_mixture_meV_per_atom": -10}, "notes_on_the_results": {"notes": ["Through its 3 O and 2 F, Cu shares an edge with 1 Cu, and corners with 2 Cu (Cu–F–Cu 111°) and 5 V. Through its 5 O and 1 F, V shares edges with 2 V, and corners with 5 Cu and 2 V (V–O–V 146°).", "The relaxed crystal is itself among the listed phases, one from Alexandria.", "The band gap is indirect, from a point near k = (0.5, 0.27, −0.29) to Γ. The least direct gap lies at a point near k = (0.13, 0.18, −0.13). Here k is in the reciprocal axes of the conventional cell.", "Without a U, the gap in r²SCAN of a compound with moments on an open d shell can be several times too narrow."]}, "run_times": {"relaxation_and_ground_state": ["The learned potential PET-OMat, first guess at the structure, which DFT may not use (12 atoms): 10 s on 4 vCPUs (AMD EPYC).", "r²SCAN single point, 10 runs (12 atoms): from 7 s (84 k-points, light settings) to 22 s (72 k-points, spin-polarised) on 4 vCPUs (AMD EPYC), summing to 2.5 min.", "r²SCAN single point, 16 runs (spin-polarised): from 9 s (24 atoms, 48 k-points, light settings) to 34 s (12 atoms, 324 k-points) on 16 vCPUs (AMD EPYC), summing to 3.8 min.", "r²SCAN relaxation, 2 runs (12 atoms, spin-polarised): 15 s (72 k-points, 8 steps) and 15 s (84 k-points, 6 steps) on 16 vCPUs (AMD EPYC).", "r²SCAN single point with band energies, 3 runs (12 atoms, 324 k-points, spin-polarised): from 29 s (bands at 45 k-points) to 45 s (bands at 221 k-points) on 16 vCPUs (AMD EPYC), summing to 1.8 min.", "Together these used 1.8 vCPU-hours."]}}